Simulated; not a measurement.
{"formula": "MgAg2Ga", "space_group": "P6_3/mmc", "property": "optical response and colour of a metal", "method": {"name": "r²SCAN", "program": "dft", "known_error": "In our tests on 21 metals, its reflectance near 633 nm missed the measured one by 4 percentage points in the median, but by 19 to 28 in copper, TiN and AuAl₂, and in an earlier test by 38 in VN."}, "notes": ["The spectrum is that of independent particles, without local fields or spin–orbit coupling. The free electrons' damping isn't calculated, but taken as 0.1 eV. The transitions between bands are smeared by 0.1 eV, and their lifetimes, which would smooth peaks and dips, are left out.", "A reflectance is a flat surface's at normal incidence, and the colour is that of its mirror reflection in daylight. They and ε are means over polarisations. The film is free-standing and has that mean ε, and the sunlight is AM1.5G. The sphere is far smaller than the wavelength, and a value for a range is a mean over photon energy. The dip is the lowest clear local minimum from 390 to 750 nm, and its place is only rough.", "r²SCAN puts the filled d bands of Ag too high, so any transitions from them begin too low, in a true metal by some tenths of an eV.", "The lowest plasmon is taken as the first energy at which ε₁ rises through zero with an ε₂ under 2, or under 5 if that zero is sharp. The strongest peak of energy loss can lie far higher. Over 8 eV ε₁ often grazes zero, so the plasmon can be many eV wide, and another zero could have counted. Its energy hasn't been tested against measurement."], "values": {"unscreened_plasma_energy_of_free_electrons_eV": 6.76, "least_unscreened_plasma_energy_over_polarisations_eV": 4.94, "polarisation_of_plasmon_and_onset": "across c", "lowest_plasmon_eV": 10.49, "interband_onset_eV": null, "reflectance_percent": {"450 nm": 62, "550 nm": 63, "633 nm": 67, "650 nm": 67}, "permittivity_at_633_nm": {"ε1": -10, "ε2": 21}, "dip_in_reflectance": {"wavelength_nm": 480, "reflectance_percent": 57}, "interband_ε2": {"0.5 eV": 51, "0.75 eV": 34, "1 eV": 17, "1.25 eV": 13, "1.5 eV": 17, "2 eV": 20, "3 eV": 14, "5 eV": 2.9}, "plasmonic_quality_−ε1/ε2_at_633_nm": 0.46, "colour_CIELAB": {"L*": 84, "a*": 3, "b*": 2, "C*": 4}, "sunlight_absorbed_by_an_opaque_piece_percent": 30, "daylight_through_a_10_nm_film_percent": 23, "width_of_hyperbolic_range_eV": 0.0, "absorption_of_a_small_sphere_in_water_um2_per_um3": {"400 to 700 nm": 15, "700 to 1350 nm": 4.4}, "mean_interband_ε2_from_800_to_2500_nm": 23}, "structure": {"cell": {"a": 4.442, "c": 8.564}, "sites": [["Mg", "2c", "1/3", "2/3", 0.25], ["Ag", "4f", "1/3", "2/3", 0.5866], ["Ga", "2a", 0, 0, 0]], "relaxed_in": "r²SCAN", "starting_structure": "a calculated one from the Open Quantum Materials Database"}, "ground_state": {"method": "r²SCAN", "program": "dft", "energy_above_hull_meV_per_atom": 9, "magnetic_order": "none"}, "notes_on_the_results": {"notes": ["The free electrons' plasma energy is 6.76 eV (7.5 across c and 4.9 along c). The plasmon is given for light polarised across c, where the crystal conducts best. With the transitions between bands, the lowest plasmon lies at 10.49 eV, where that polarisation's ε₁ rises through zero and ε₂, with the free electrons' part, is 1.2. By axis, the lowest plasmons are: none under 8 eV across c and 7.72 eV (a zero at 1.13 eV is too damped) along c.", "Up to 8 eV, the mean ε₂ of the transitions between bands has a local peak of 23 at 1.8 eV. For light polarised across c, the ε₂ of the transitions between bands is already over 1 at 0.3 eV, the lowest energy that is looked at, so no onset is given. A clear window, in which it stays under 1 just above the plasmon, is looked for only where the plasmon lies under 5 eV.", "At 633 nm, depending on the polarisation, it reflects 69% across c and 63% along c, a contrast of 7 points by the unrounded values.", "The absorption of a small sphere of it in water has no strong, clear peak between 0.5 and 5 eV, but rises to 184 μm² per μm³ by 5 eV. The sphere's plasmon needs ε₁ near −3.5 and a small ε₂.", "From 1.14 eV to 1.88 eV, ε₁ is negative for one polarisation and positive for another, and that is the widest of several such stretches. But to count as hyperbolic it has to be larger in size than ε₂ in both, and no such range is 0.05 eV wide. Within that stretch it comes nearest at 1.40 eV, where ε is −23 + 15i across c and 14 + 18i along c."]}, "run_times": {"this_property": ["r²SCAN single point with independent-particle optics (8 atoms, 500 k-points, 107 bands, k·p interpolation between the k-points): 60 s on 4 vCPUs (Intel Xeon)."]}}